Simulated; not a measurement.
{"formula": "Cd2SnCl8", "space_group": "I-42m", "property": "refractive index and optical absorption", "method": {"name": "r²SCAN+rVV10 by independent particles, moved to HSE06's gap, without excitons, local fields, phonons or spin–orbit coupling", "program": "dft", "known_error": "In our tests on 54 crystals with direct gaps over 1.2 eV, it missed the refractive index measured below the gap by 3% on average, while Abbe numbers were about a quarter too high, and absorption near the edge was often only half the measured."}, "notes": ["Local fields would lower the index and the absorption most for light polarised perpendicular to its layers. In our tests on four layered semiconductors, that index less the one within the layers was 0.2 to 0.6 too high, so a large birefringence may be half the real one, and a small one many times too small or of the wrong sign.", "The onsets rest on HSE06's gap, which is too narrow in such halides, and leave out excitons, which lower a real edge and so take back part of that error. In our tests on five, that gap lay from 1.5 eV under the measured edge of absorption to 0.3 above it.", "The remaining notes are on the crystal's structure and ground state.", "The gap of a halide in r²SCAN+rVV10 is typically 25 to 35% too narrow, by our tests."], "caution": "The crystal's structure or ground state is in some doubt; see the notes after the results.", "structure": {"cell": {"a": 5.626, "c": 20.3}, "sites": [["Cd", "4e", 0, 0, 0.2398], ["Sn", "2a", 0, 0, 0], ["Cl", "8i", 0.2389, 0.2389, 0.0638], ["Cl", "8i", 0.2346, 0.2346, 0.3219]], "relaxed_in": "r²SCAN+rVV10", "starting_structure": "a calculated one from the Open Quantum Materials Database"}, "values": {"refractive_index_at_long_wavelengths": 1.75, "electronic_permittivity": 3.06, "refractive_index_at_589_nm": 1.78, "refractive_index_at_589_nm_by_polarisation": {"across c": 1.78, "along c": 1.79}, "birefringence_at_long_wavelengths": 0.005, "birefringence_at_589_nm": 0.005, "abbe_number": 32, "onset_of_direct_absorption_at_1_per_μm_eV": 4.45, "onset_above_band_gap_eV": 0.02, "onset_of_direct_absorption_at_10_per_μm_eV": 5.06, "direct_absorption_at_589_nm_per_μm": 0, "efficiency_of_an_ideal_solar_cell_0.5_μm_thick_by_direct_absorption_percent": 0.0}, "ground_state": {"method": "r²SCAN+rVV10", "program": "dft", "energy_above_hull_meV_per_atom": 68, "magnetic_order": "none"}, "notes_on_the_results": {"notes": ["Every transition is moved up by 0.91 eV, which makes the least direct gap 4.43 eV, as in HSE06. That is also its band gap.", "The transition across r²SCAN+rVV10's least direct gap, at Γ, is allowed: its Kane energy 2|p|²/m is 2.25 eV, as a mean over polarisations (3.4 across c and 0.00 along c). That is summed over the 2 transitions within about 0.03 eV of the lowest. Another strong transition lies only 0.12 eV higher, and isn't counted.", "Some polarisation reaches 1 per μm at 4.44 eV, and at 4.55 eV all of them do, a spread of 0.11 eV. By axis, it is first reached at 4.44 eV across c and 4.55 eV along c.", "Up to 11 eV, the mean ε₂, smoothed by 0.1 eV, has peaks of 1.7 at 6.2 eV, 3.6 at 7.8 eV and 4.1 at 9.3 eV.", "The remaining notes are on the crystal's structure and ground state.", "The crystal's relaxation moved far from the starting structure."]}, "run_times": {"this_property": ["HSE06 single point with band energies (11 atoms, 25 k-points, bands at 5 k-points): 23 s on 16 vCPUs (Intel Xeon).", "r²SCAN+rVV10 single point with independent-particle optics (11 atoms, 75 k-points, 112 bands, k·p interpolation between the k-points): 35 s on 4 vCPUs (Intel Xeon).", "r²SCAN+rVV10 single point with independent-particle optics (11 atoms, 75 k-points, 1 k-point for the optics, 28 empty bands): 27 s on 4 vCPUs (Intel Xeon).", "Together these used 10 vCPU-minutes."]}}